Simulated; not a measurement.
{"formula": "KPbInBr6", "space_group": "P-31c", "property": "effective masses", "method": {"name": "r²SCAN+rVV10 without spin–orbit coupling or phonons, as the bare bands' conductivity masses, averaged over each edge's carriers at 300 K", "program": "The DFT code and BoltzTraP2 26.3.1", "known_error": "We have no test on bands as narrow as its holes', whose masses depend strongly on the functional, and whose real carriers often hop as small polarons, while in our tests the electrons' masses of 12 semiconductors were 8% off HSE06's."}, "notes": ["A carrier's mass is the harmonic mean over directions.", "The distance to the next band is the least at one k-point, among the states within 0.1 eV of the edge.", "A density-of-states mass gives the effective density of states at 300 K, and can lie under the conductivity mass where a band isn't parabolic.", "Spin–orbit coupling on its heavy atoms can change the masses markedly.", "Coordinates of k are in the reciprocal axes of the conventional cell.", "The remaining notes are on the crystal's structure and ground state.", "Without spin–orbit coupling, the gap in r²SCAN+rVV10 of a halide of Tl or Pb is typically about 10% too narrow."], "values": {"electron_mass_mₑ": 2.8, "electron_masses_by_direction_mₑ": {"in the ab plane": 2.8, "along c": 2.7}, "electron_density_of_states_mass_mₑ": 2.3, "effective_density_of_conduction_states_at_300_K_per_cm3": 8.7e+19, "conduction_bottom_at": "Γ", "distance_to_the_next_conduction_band_eV": 0.0, "hole_mass_mₑ": 6.8, "hole_masses_by_direction_mₑ": {"in the ab plane": 6.3, "along c": 8.4}, "hole_density_of_states_mass_mₑ": 12, "effective_density_of_valence_states_at_300_K_per_cm3": 1.1e+21, "valence_top_at": "near k = (0.33, 0, 0)", "distance_to_the_next_valence_band_eV": 0.0}, "structure": {"cell": {"a": 7.445, "c": 13.288}, "sites": [["K", "2b", 0, 0, 0], ["Pb", "2c", "1/3", "2/3", 0.25], ["In", "2d", "2/3", "1/3", 0.25], ["Br", "12i", 0.0341, 0.3823, 0.6305]], "relaxed_in": "r²SCAN+rVV10", "starting_structure": "a calculated one from the Alexandria database"}, "ground_state": {"method": "r²SCAN+rVV10", "program": "dft", "energy_above_hull_meV_per_atom": 32, "magnetic_order": "none"}, "run_times": {"this_property": ["r²SCAN+rVV10 single point with band energies, 5 runs (18 atoms, 18 k-points): from 6 s (bands at 24 k-points) to 39 s (bands at 320 k-points) on 16 vCPUs, summing to 1.9 min.", "r²SCAN+rVV10 single point with band energies (18 atoms, 18 k-points, bands at 1 k-point): 15 s on 4 vCPUs (Intel Xeon).", "BoltzTraP2, band interpolation and Boltzmann transport (18 atoms, 7 bands, 111 irreducible k-points): 3 s on 4 vCPUs (Intel Xeon).", "Together these used 31 vCPU-minutes."]}}